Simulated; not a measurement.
{"formula": "Ni6PdPt5", "space_group": "Immm", "property": "Bader charges", "method": {"name": "r²SCAN, with Bader's analysis of the density", "program": "our DFT code", "known_error": "In our tests on over 100 crystals, our DFT code's and VASP's mean charges of an element differed by 0.01 e in the median, and by about 0.3 e at most, in perchlorates, where our DFT code's match a calculation with all the electrons."}, "notes": ["Sites are numbered by element in the order of the structure's list, and are given only where an element's atoms differ by 0.05 e or more.", "A Bader charge is not an oxidation state: in a salt it's usually smaller, and in an alloy it also counts how the atoms share the space.", "Our own script averages the atoms' charges, and gives any maximum of the density on a bond between two like atoms of a non-metal or metalloid to those atoms.", "Electrons between the atoms, as in an electride, count as an atom's unless the density has a maximum there.", "The values leave out spin–orbit coupling.", "The remaining notes are on the crystal's structure and ground state.", "r²SCAN can give a metal moments that are too large, or that the real one lacks, and can choose the wrong order."], "values": {"mean_charges_e": {"Ni": 0.41, "Pd": -0.17, "Pt": -0.45}, "charges_of_unlike_sites_e": {"Pt1": -0.44, "Pt2": -0.49, "Pt3": -0.43}, "mean_basin_volumes_Å3": {"Ni": 10.0, "Pd": 14.5, "Pt": 16.5}}, "structure": {"cell": {"a": 3.832, "b": 7.137, "c": 11.479}, "sites": [["Ni", "4g", 0, 0.2501, 0], ["Ni", "8l", 0, 0.2498, 0.333], ["Pd", "2b", 0, 0.5, 0.5], ["Pt", "2c", 0.5, 0.5, 0], ["Pt", "4i", 0, 0, 0.1662], ["Pt", "4j", 0.5, 0, 0.333]], "relaxed_in": "r²SCAN", "starting_structure": "a calculated one from the Alexandria database"}, "ground_state": {"method": "r²SCAN", "program": "our DFT code", "energy_above_hull_meV_per_atom": 10, "magnetic_order": "ferromagnetic"}, "run_times": {"this_property": ["Our DFT code, r²SCAN single point with Bader charges (12 atoms, 540 k-points, spin-polarised): 59 s on 16 vCPUs (AMD EPYC)."]}}